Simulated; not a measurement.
{"formula": "CsGdTe4", "space_group": "P4/nbm", "property": "infrared spectrum", "method": {"name": "r²SCAN+rVV10, from the harmonic vibrations at Γ and the Born charges, with those charges from Berry phases, and with the electronic permittivity in PBEsol", "program": "dft", "known_error": "In our tests of r²SCAN on 200 measured infrared and Raman lines of 41 crystals, half of the frequencies were within 1.6% and nine in ten within 7%, soft ones worst, but no intensity was compared with a measurement; none of those tests was on a magnet."}, "notes": ["By symmetry, the optical modes are 2A1g + B1g + 2B2g + 5Eg, seen in Raman spectra alone; 3A2u + 4Eu, seen in infrared spectra alone; and A1u + 3A2g + 2B1u + B2u, seen in neither.", "Only a few kinds of bond are examined in naming a mode's motion, so it may also stretch others.", "The magnetic order has less symmetry than the atoms, and the modes are averaged over its domains, so any splitting that it causes is left out.", "The lines are at their harmonic, transverse frequencies. Stability away from Γ wasn't calculated. Intensities are areas, averaged over directions and for a mole of the formula as it's written. A relative one has the largest as 100, and is null where symmetry forbids the line. Brackets give the direction of the field that is absorbed. Only the main shares of the kinetic energy are given.", "The values leave out spin–orbit coupling.", "The remaining notes are on the crystal's structure and ground state.", "r²SCAN+rVV10 can choose the wrong magnetic order, or give one to a crystal that really has none."], "caution": "The crystal's structure or ground state is in some doubt; see the notes after the results.", "structure": {"origin_choice": 2, "cell": {"a": 6.879, "c": 9.424}, "sites": [["Cs", "2a", 0.25, 0.25, 0], ["Gd", "2b", 0.25, 0.25, 0.5], ["Te", "8m", 0.1061, 0.8939, 0.3048]], "relaxed_in": "r²SCAN+rVV10", "starting_structure": "a measured one from the Crystallography Open Database"}, "values": {"infrared_active_lines": 7, "strongest_line_cm-1": 124, "its_intensity_km_per_mol": 344, "total_intensity_km_per_mol": 443, "highest_polar_longitudinal_frequency_cm-1": 168, "lines": [{"frequency_cm-1": 34, "symmetry": "A2g", "relative_intensity": null, "raman_active": false, "kinetic_energy": "Te 66%, Gd 25%", "motion": "turns Te₂ groups"}, {"frequency_cm-1": 42, "symmetry": "Eg", "relative_intensity": null, "raman_active": true, "kinetic_energy": "Cs 73%, Te 21%"}, {"frequency_cm-1": 46, "symmetry": "Eu (⊥ c)", "relative_intensity": 3, "raman_active": false, "kinetic_energy": "Cs 80%, Te 16%"}, {"frequency_cm-1": 56, "symmetry": "Eg", "relative_intensity": null, "raman_active": true, "kinetic_energy": "Te 82%", "motion": "shifts Te₂ groups"}, {"frequency_cm-1": 69, "symmetry": "A2g", "relative_intensity": null, "raman_active": false, "kinetic_energy": "Cs 86%"}, {"frequency_cm-1": 74, "symmetry": "B2g", "relative_intensity": null, "raman_active": true, "kinetic_energy": "Te 100%", "motion": "shifts Te₂ groups"}, {"frequency_cm-1": 74, "symmetry": "Eg", "relative_intensity": null, "raman_active": true, "kinetic_energy": "Te 68%, Gd 20%"}, {"frequency_cm-1": 78, "symmetry": "B1u", "relative_intensity": null, "raman_active": false, "kinetic_energy": "Te 100%", "motion": "shifts Te₂ groups"}, {"frequency_cm-1": 80, "symmetry": "A2u (∥ c)", "relative_intensity": 15, "raman_active": false, "kinetic_energy": "Cs 83%, Te 16%"}, {"frequency_cm-1": 81, "symmetry": "Eu (⊥ c)", "relative_intensity": 0, "raman_active": false, "kinetic_energy": "Te 84%", "motion": "shifts Te₂ groups"}, {"frequency_cm-1": 87, "symmetry": "Eu (⊥ c)", "relative_intensity": 3, "raman_active": false, "kinetic_energy": "Te 98%", "motion": "turns Te₂ groups"}, {"frequency_cm-1": 87, "symmetry": "A1u", "relative_intensity": null, "raman_active": false, "kinetic_energy": "Te 100%", "motion": "turns Te₂ groups"}, {"frequency_cm-1": 92, "symmetry": "A1g", "relative_intensity": null, "raman_active": true, "kinetic_energy": "Te 100%", "motion": "shifts Te₂ groups"}, {"frequency_cm-1": 93, "symmetry": "Eg", "relative_intensity": null, "raman_active": true, "kinetic_energy": "Te 93%", "motion": "shifts Te₂ groups"}, {"frequency_cm-1": 107, "symmetry": "B2u", "relative_intensity": null, "raman_active": false, "kinetic_energy": "Te 100%", "motion": "turns Te₂ groups"}, {"frequency_cm-1": 112, "symmetry": "B1g", "relative_intensity": null, "raman_active": true, "kinetic_energy": "Te 100%", "motion": "turns Te₂ groups"}, {"frequency_cm-1": 112, "symmetry": "A2g", "relative_intensity": null, "raman_active": false, "kinetic_energy": "Gd 63%, Te 33%", "motion": "stretches Gd–Te"}, {"frequency_cm-1": 122, "symmetry": "Eg", "relative_intensity": null, "raman_active": true, "kinetic_energy": "Gd 63%, Te 37%", "motion": "stretches Gd–Te"}, {"frequency_cm-1": 124, "symmetry": "Eu (⊥ c)", "relative_intensity": 100, "raman_active": false, "kinetic_energy": "Gd 61%, Te 39%", "motion": "stretches Gd–Te"}, {"frequency_cm-1": 129, "symmetry": "A2u (∥ c)", "relative_intensity": 7, "raman_active": false, "kinetic_energy": "Gd 72%, Te 28%", "motion": "stretches Gd–Te"}, {"frequency_cm-1": 168, "symmetry": "A2u (∥ c)", "relative_intensity": 0, "raman_active": false, "kinetic_energy": "Te 93%", "motion": "stretches Te–Te"}, {"frequency_cm-1": 168, "symmetry": "A1g", "relative_intensity": null, "raman_active": true, "kinetic_energy": "Te 100%", "motion": "stretches Te–Te"}, {"frequency_cm-1": 177, "symmetry": "B1u", "relative_intensity": null, "raman_active": false, "kinetic_energy": "Te 100%", "motion": "stretches Te–Te"}, {"frequency_cm-1": 179, "symmetry": "B2g", "relative_intensity": null, "raman_active": true, "kinetic_energy": "Te 100%", "motion": "stretches Te–Te"}]}, "ground_state": {"method": "r²SCAN+rVV10", "program": "dft", "energy_above_hull_meV_per_atom": 0, "magnetic_order": "antiferromagnetic"}, "notes_on_the_results": {"notes": ["HSE06 gave no electronic permittivity. One of its runs stopped before its end. So PBEsol stood in for HSE06. In our tests PBEsol+U's value was 8 to 34% above HSE06's in seven magnets, and 81% in one with a narrow gap, so it doesn't compare well with another crystal's in HSE06.", "The Born charges, as means over directions and each element's atoms, are 1.46 for Cs, 2.95 for Gd and −1.10 for Te. A line's dipole needn't follow from the mean Born charges, since their principal values run from 1.08 to 2.22 for Cs, from 1.48 to 3.68 for Gd and from −2.36 to 0.08 for Te.", "The remaining notes are on the crystal's structure and ground state.", "In r²SCAN+rVV10, a gap as narrow as this crystal's is often half the real one, or less."]}, "run_times": {"this_property": ["r²SCAN+rVV10 finite-difference Γ-point phonons with their ground state (24 atoms, 54 k-points, spin-polarised): 30 min on 16 vCPUs (AMD EPYC).", "r²SCAN+rVV10 single point with Berry-phase polarisation, 13 runs (24 atoms, 4×4×4 k-mesh, spin-polarised): 59 s to 2.3 min each on 16 vCPUs (AMD EPYC), summing to 24 min.", "HSE06 single point (24 atoms, 3×3×3 k-mesh, spin-polarised): 3.1 min on 16 vCPUs (AMD EPYC).", "HSE06 DFPT permittivity and Born charges with their ground state, unfinished (24 atoms, 3×3×3 k-mesh, spin-polarised): 10 h on 32 vCPUs (AMD EPYC).", "PBEsol single point (24 atoms, 3×3×3 k-mesh, spin-polarised): 33 s on 4 vCPUs (AMD EPYC).", "PBEsol single point (24 atoms, 54 k-points, spin-polarised): 16 s on 16 vCPUs (AMD EPYC).", "PBEsol single point with band energies, 6 runs (24 atoms, 54 k-points, spin-polarised): from 20 s (bands at 7 k-points) to 41 s (bands at 35 k-points) on 16 vCPUs (AMD EPYC), summing to 3.2 min.", "PBEsol DFPT permittivity and Born charges with their ground state (24 atoms, 54 k-points, further k-points of its own for the field's response, spin-polarised): 12 min on 16 vCPUs (AMD EPYC).", "Together these used 340 vCPU-hours."]}}